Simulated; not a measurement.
{"formula": "TaVWMo3", "space_group": "P2_1/m", "property": "orbital make-up of the electronic states", "method": {"name": "r²SCAN, with Löwdin's projections of the states", "program": "our DFT code", "known_error": "In our tests on 61 crystals, our DFT code and VASP agreed within 0.05 eV on a centre and 1 point on a share nine times in ten, but another choice of orbitals often changes a share by 10 to 60% of itself, and typically moves a centre by 0.1 eV, or by 0.3 for an early metal's d and 0.7 for a metal's p."}, "notes": ["Our DFT code projects the states on free atoms' orbitals, made orthogonal by Löwdin's method, and our own script averages over energy, so counts and shares are approximate.", "A shell's centre is the mean energy of the middle 80% of its filled states, over all its element's atoms, and its marks are the means around their 10% and 90% points. Its count includes its share of the bonds, so a formally empty shell has one too.", "Energies are from the Fermi level, and states are counted down to −17 eV. A shell may have gaps between its marks, so its centre is a mean and needn't be a level. Weight in a distant band can pull a mark far out, and the centre too.", "Densities of states are of both spins, and are converged to about 5%, except beside narrow peaks and in dips. Those at the Fermi level are averaged over about 0.1 eV, so beside a steep edge they take in its tail.", "The rest of the states lies in shells that aren't named, such as most elements' outer s, or in no orbital, as between the atoms. Most metals' empty p shells aren't projected on, so their neighbours' counts and shares take in part of that weight.", "These states are calculated without spin–orbit coupling, which would split Ta 5d and W 5d."], "structure": {"cell": {"a": 7.023, "b": 3.149, "c": 8.947, "beta": 108.57}, "sites": [["Ta", "2e", 0.0008, 0.25, 0.1284], ["V", "2e", 0.6619, 0.25, 0.7888], ["W", "2e", 0, 0.25, 0.6217], ["Mo", "2e", 0.3364, 0.25, 0.4581], ["Mo", "2e", 0.3396, 0.25, 0.9602], ["Mo", "2e", 0.6619, 0.25, 0.2917]], "relaxed_in": "r²SCAN", "starting_structure": "a calculated one from the Alexandria database"}, "values": {"filled_shells": {"Ta 5d": {"electrons_per_atom": 4.0, "centre_eV": -2.18, "lower_mark_eV": -4.3, "upper_mark_eV": -0.6}, "V 3d": {"electrons_per_atom": 3.8, "centre_eV": -1.59, "lower_mark_eV": -3.6, "upper_mark_eV": -0.4}, "W 5d": {"electrons_per_atom": 4.9, "centre_eV": -2.73, "lower_mark_eV": -4.7, "upper_mark_eV": -0.9}, "Mo 4d": {"electrons_per_atom": 5.2, "centre_eV": -2.5, "lower_mark_eV": -4.3, "upper_mark_eV": -0.8}}, "states_at_the_fermi_level_per_eV_per_atom": 0.49, "mean_states_per_eV_per_atom_in_ranges_from_the_fermi_level": {"−1.5 to 0 eV": 1.11, "−0.3 to 0 eV": 0.54, "0 to 0.3 eV": 0.47, "0 to 1.5 eV": 0.64}, "shares_at_the_fermi_level_percent": {"Mo 4d": 36, "V 3d": 22, "Ta 5d": 13, "W 5d": 10, "the rest": 19}, "states_at_the_fermi_level_per_eV_per_atom_of_its_element": {"Ta 5d": 0.4, "V 3d": 0.66, "W 5d": 0.29, "Mo 4d": 0.35}}, "ground_state": {"method": "r²SCAN", "program": "our DFT code", "energy_above_hull_meV_per_atom": 62, "magnetic_order": "none"}, "notes_on_the_results": {"notes": ["Within 1.5 eV of the Fermi level the density of states, per eV and atom and averaged over about 0.1 eV, is highest (1.54) at −1.10 eV. It stays above half of that from −2.98 to −0.43 eV, which reaches beyond those 1.5 eV. Within 1.5 eV of the Fermi level it is lowest (0.45) at +0.25 eV."]}, "run_times": {"this_property": ["Our DFT code, r²SCAN single point with density of states (12 atoms, 330 k-points, 1,680-point k-mesh for the density of states): 43 s on 16 vCPUs (AMD EPYC)."]}}